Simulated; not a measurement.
{"material": "amorphous Ge₀.₈Ta₀.₂O₂.₁ on 4H-SiC", "family": "amorphous insulators on GaN and silicon carbide", "design": {"channel": "4H-SiC", "host": "Ge", "guest": "Ta", "share": 0.2, "nitrogen": 0}, "what": "one cell of amorphous Ge₀.₈Ta₀.₂O₂.₁", "formula": "Ta8Ge32O84", "method": "Quenched from the melt with the learned potential PET-MAD, which also gave the vibrations, and relaxed with its cell in r²SCAN (our DFT code). The gap with vibrations is from one snapshot, so its difference from the gap at rest is noisy. A gap is at Γ. It passes over one filled level for every 20 anions, and up to as many empty ones that are spread over fewer than ten atoms. The optical permittivity is from r²SCAN in VASP.", "check_against_measurements": {"summary": "Barriers for holes were compared with 18 photoemission values from three groups, mostly of simple oxides on GaN. A change of insulator within one group's values was 0.63 eV off, against 1.03 eV for predicting no change, but among the metal oxides alone it was hardly better than predicting no change. Barriers for electrons failed the same check (1.6 eV off, no better than no change), and oxynitrides, the interface's own dipole and the other properties are unchecked.", "properties": {"barrier for holes": {"bar": "missed, with an error in a change of 0.63 eV, where 0.5 was allowed and predicting no change gives 1.03", "least_change_taken_as_resolved": "0.65 eV"}}, "failed": {"barrier for electrons": "an error in a change of 1.63 eV, against a bar of 0.50 and 1.60 for predicting no change"}}, "known_limit": "Against 12 measured cases on GaN and SiC, ten of this method's conduction edges were within about 0.8 eV, as often high as low. MgO's was about 3 eV too low, and that of an oxide of Al and Ti 1.5 eV too high. So a change in the barrier for electrons between insulators was no better than predicting none.", "caveats": ["By our own rule, a cell is partly crystallised if its cations' strongest Bragg peak is over half a perfect crystal's. Glassy ones have 0.15 to 0.4 of it, and some lie between.", "The hybrid's gaps of these glasses can miss those of real films by about 2 eV either way. Silica's is 9.9 eV against a measured 8.9 (Afanas'ev and Stesmans, 2000), and MgO's barriers on GaN are 2.3 eV for holes and 0.1 for electrons, against a measured 1.2 and 2.8 (Supardan and colleagues, 2019)."], "quench_ps": 14.1, "partly_crystallised": false, "density_g_cm3": 4.329, "optical_permittivity_zz": 2.778, "gap_ev": {"r2scan": 3.845, "hse06": 5.029, "dielectric_dependent_pbe0": 6.947, "dielectric_dependent_pbe0_with_vibrations": 6.51}, "cations": {"Ge": {"anions_around": 4.094, "median_bond_angstrom": 1.747}, "Ta": {"anions_around": 5.5, "median_bond_angstrom": 1.944}}, "largest_force_left_ev_angstrom": 0.053, "structure_from_learned_potential": {"lattice_angstrom": [[12.552, 0.0, 0.0], [0.0, 12.552, 0.0], [0.0, 0.0, 12.552]], "sites_fractional": [["Ge", 0.2587, 0.2001, 0.4389], ["O", 0.3974, 0.0503, 0.7306], ["O", 0.2803, 0.8027, 0.9368], ["O", 0.2219, 0.1132, 0.0942], ["Ta", 0.3286, 0.9784, 0.6139], ["Ge", 0.0023, 0.1001, 0.6365], ["O", 0.7293, 0.8962, 0.1056], ["O", 0.8367, 0.0458, 0.9482], ["Ge", 0.6004, 0.7208, 0.4182], ["Ge", 0.1722, 0.1882, 0.1999], ["Ta", 0.4194, 0.7582, 0.8641], ["O", 0.0469, 0.1002, 0.9558], ["O", 0.99, 0.425, 0.4927], ["O", 0.6882, 0.7772, 0.3275], ["O", 0.1857, 0.3215, 0.1585], ["Ge", 0.6771, 0.7029, 0.8961], ["Ge", 0.353, 0.3922, 0.7263], ["O", 0.6173, 0.7996, 0.5347], ["Ge", 0.9822, 0.7637, 0.1268], ["Ta", 0.3512, 0.6201, 0.3168], ["O", 0.0985, 0.798, 0.7846], ["Ta", 0.1989, 0.0966, 0.9481], ["O", 0.5508, 0.7975, 0.1762], ["O", 0.2494, 0.5261, 0.2479], ["O", 0.4425, 0.9263, 0.5406], ["O", 0.3184, 0.7496, 0.2023], ["O", 0.6103, 0.9981, 0.4108], ["O", 0.9034, 0.8205, 0.5661], ["O", 0.0013, 0.4508, 0.9358], ["O", 0.2094, 0.223, 0.8753], ["O", 0.6449, 0.5928, 0.4527], ["O", 0.4654, 0.7075, 0.3807], ["O", 0.0054, 0.9028, 0.1096], ["Ge", 0.9334, 0.1161, 0.8785], ["O", 0.5959, 0.2813, 0.3632], ["O", 0.6745, 0.6943, 0.0327], ["O", 0.0501, 0.4938, 0.1465], ["O", 0.7516, 0.3672, 0.2285], ["O", 0.9519, 0.9459, 0.3229], ["Ge", 0.3574, 0.5867, 0.5695], ["Ta", 0.7249, 0.9513, 0.9719], ["O", 0.1337, 0.5696, 0.8192], ["O", 0.6878, 0.506, 0.655], ["O", 0.9033, 0.2514, 0.8801], ["Ge", 0.4476, 0.7187, 0.1377], ["Ge", 0.9361, 0.6909, 0.5876], ["O", 0.3493, 0.5354, 0.4391], ["Ge", 0.9555, 0.9091, 0.4631], ["Ge", 0.0765, 0.6679, 0.7446], ["Ta", 0.7507, 0.2803, 0.3495], ["O", 0.9292, 0.0612, 0.7497], ["O", 0.5177, 0.1983, 0.8532], ["O", 0.1303, 0.1297, 0.687], ["O", 0.4451, 0.7086, 0.0027], ["O", 0.4819, 0.8989, 0.8669], ["Ge", 0.5837, 0.9325, 0.5311], ["O", 0.8623, 0.6059, 0.5114], ["O", 0.8399, 0.5075, 0.08], ["Ge", 0.5849, 0.2989, 0.7888], ["Ge", 0.1929, 0.7945, 0.2589], ["O", 0.8183, 0.9612, 0.4687], ["O", 0.6287, 0.0172, 0.6351], ["O", 0.5579, 0.7014, 0.8253], ["O", 0.0663, 0.814, 0.4332], ["Ge", 0.7399, 0.4836, 0.7807], ["Ge", 0.7905, 0.5016, 0.2099], ["O", 0.085, 0.6781, 0.5943], ["Ge", 0.6408, 0.153, 0.5976], ["Ge", 0.0431, 0.9789, 0.2255], ["O", 0.7597, 0.6014, 0.8505], ["O", 0.2878, 0.2784, 0.6773], ["O", 0.4475, 0.5937, 0.2019], ["O", 0.2971, 0.4907, 0.6478], ["O", 0.6766, 0.2365, 0.7017], ["O", 0.0233, 0.011, 0.5351], ["O", 0.6058, 0.0333, 0.951], ["O", 0.7339, 0.1658, 0.493], ["Ge", 0.2178, 0.8546, 0.8266], ["Ge", 0.9971, 0.2861, 0.4744], ["O", 0.4878, 0.6106, 0.611], ["O", 0.2511, 0.1539, 0.308], ["O", 0.9076, 0.2606, 0.3714], ["O", 0.6917, 0.5971, 0.2166], ["O", 0.9495, 0.2197, 0.5883], ["Ge", 0.1696, 0.2501, 0.7428], ["O", 0.2367, 0.5257, 0.0261], ["Ge", 0.1765, 0.7694, 0.5126], ["Ge", 0.7413, 0.0495, 0.4007], ["O", 0.1345, 0.258, 0.4656], ["Ge", 0.1848, 0.4626, 0.1428], ["O", 0.4899, 0.3825, 0.7285], ["Ge", 0.9695, 0.5352, 0.0413], ["O", 0.0705, 0.3466, 0.7492], ["O", 0.357, 0.0663, 0.9519], ["O", 0.6647, 0.3915, 0.8561], ["O", 0.9392, 0.6527, 0.7239], ["Ge", 0.8742, 0.4861, 0.4423], ["O", 0.766, 0.398, 0.452], ["O", 0.0897, 0.7201, 0.2063], ["Ge", 0.5895, 0.527, 0.5618], ["O", 0.5184, 0.4162, 0.521], ["O", 0.1859, 0.9866, 0.8463], ["O", 0.755, 0.133, 0.2921], ["O", 0.8871, 0.5241, 0.3086], ["Ta", 0.7023, 0.7466, 0.1768], ["O", 0.9886, 0.6738, 0.0168], ["O", 0.0487, 0.1192, 0.2155], ["O", 0.8572, 0.742, 0.1803], ["Ge", 0.498, 0.2943, 0.4603], ["O", 0.514, 0.1905, 0.5535], ["O", 0.212, 0.8938, 0.5697], ["Ge", 0.9592, 0.3696, 0.8317], ["O", 0.7323, 0.8346, 0.8791], ["O", 0.1752, 0.9309, 0.2538], ["O", 0.3438, 0.6264, 0.8286], ["O", 0.2846, 0.7025, 0.5777], ["Ta", 0.4708, 0.0505, 0.8656], ["O", 0.2371, 0.7281, 0.3777], ["O", 0.3273, 0.8466, 0.738], ["Ge", 0.2539, 0.5388, 0.8881], ["O", 0.8654, 0.431, 0.7518], ["O", 0.2985, 0.4118, 0.8531], ["O", 0.2919, 0.0952, 0.5258], ["O", 0.3621, 0.2936, 0.4312]]}, "structure_after_r2scan": {"lattice_angstrom": [[12.462, -0.024, -0.082], [-0.024, 12.439, -0.015], [-0.082, -0.015, 12.659]], "sites_fractional": [["Ge", 0.2587, 0.2124, 0.419], ["O", 0.408, 0.0768, 0.7188], ["O", 0.2947, 0.7584, 0.7966], ["O", 0.225, 0.1084, 0.0825], ["Ta", 0.3012, 0.0156, 0.624], ["Ge", 0.0089, 0.1115, 0.6238], ["O", 0.7283, 0.8913, 0.1013], ["O", 0.8531, 0.0309, 0.9364], ["Ge", 0.5983, 0.7257, 0.4222], ["Ge", 0.1746, 0.1816, 0.1879], ["Ta", 0.4298, 0.7411, 0.8713], ["O", 0.0693, 0.0712, 0.9135], ["O", 0.9922, 0.4373, 0.4786], ["O", 0.6849, 0.7791, 0.3293], ["O", 0.182, 0.3154, 0.1501], ["Ge", 0.6893, 0.6869, 0.9044], ["Ge", 0.3508, 0.3972, 0.7282], ["O", 0.5975, 0.808, 0.5363], ["Ge", 0.9747, 0.7594, 0.135], ["Ta", 0.346, 0.6209, 0.3157], ["O", 0.0812, 0.8017, 0.7905], ["Ta", 0.2207, 0.0597, 0.9446], ["O", 0.5429, 0.8045, 0.1773], ["O", 0.2457, 0.5164, 0.2562], ["O", 0.4158, 0.9423, 0.5577], ["O", 0.3042, 0.759, 0.223], ["O", 0.5947, 0.0024, 0.4212], ["O", 0.9291, 0.826, 0.5615], ["O", 0.0039, 0.4515, 0.9402], ["O", 0.24, 0.1891, 0.8651], ["O", 0.6516, 0.6004, 0.4604], ["O", 0.4669, 0.7044, 0.376], ["O", 0.9927, 0.8985, 0.108], ["Ge", 0.9448, 0.1073, 0.8666], ["O", 0.5942, 0.2864, 0.3647], ["O", 0.6609, 0.6888, 0.036], ["O", 0.0419, 0.4866, 0.1559], ["O", 0.7453, 0.3656, 0.2253], ["O", 0.9496, 0.9415, 0.3163], ["Ge", 0.3688, 0.5932, 0.5701], ["Ta", 0.7412, 0.9361, 0.9653], ["O", 0.1454, 0.5768, 0.826], ["O", 0.7022, 0.5079, 0.6583], ["O", 0.9155, 0.24, 0.9002], ["Ge", 0.4244, 0.7422, 0.1451], ["Ge", 0.9491, 0.6919, 0.5819], ["O", 0.3539, 0.5386, 0.4432], ["Ge", 0.9551, 0.9181, 0.4553], ["Ge", 0.0821, 0.6689, 0.7479], ["Ta", 0.7484, 0.2812, 0.3468], ["O", 0.9286, 0.0769, 0.7313], ["O", 0.5332, 0.1887, 0.8617], ["O", 0.143, 0.1284, 0.6713], ["O", 0.4057, 0.775, 0.0117], ["O", 0.4668, 0.8854, 0.8249], ["Ge", 0.5545, 0.9401, 0.5397], ["O", 0.8695, 0.6187, 0.4981], ["O", 0.8327, 0.5047, 0.0778], ["Ge", 0.5851, 0.2961, 0.795], ["Ge", 0.1669, 0.8001, 0.2951], ["O", 0.8141, 0.9555, 0.4641], ["O", 0.617, 0.0205, 0.6412], ["O", 0.567, 0.6857, 0.8354], ["O", 0.0903, 0.8294, 0.4276], ["Ge", 0.7497, 0.4739, 0.7832], ["Ge", 0.7801, 0.5023, 0.205], ["O", 0.0999, 0.6825, 0.5968], ["Ge", 0.6346, 0.1558, 0.5998], ["Ge", 0.038, 0.9786, 0.2173], ["O", 0.7749, 0.5881, 0.8601], ["O", 0.2831, 0.2891, 0.6683], ["O", 0.4287, 0.6072, 0.187], ["O", 0.3061, 0.5098, 0.6613], ["O", 0.6732, 0.2427, 0.7002], ["O", 0.0224, 0.0272, 0.5169], ["O", 0.6178, 0.0021, 0.9218], ["O", 0.7325, 0.1637, 0.5006], ["Ge", 0.2042, 0.8588, 0.8273], ["Ge", 0.0016, 0.2979, 0.4604], ["O", 0.4995, 0.6124, 0.6179], ["O", 0.2589, 0.1532, 0.294], ["O", 0.9048, 0.263, 0.366], ["O", 0.6781, 0.5951, 0.2163], ["O", 0.9681, 0.2372, 0.58], ["Ge", 0.1832, 0.2401, 0.7514], ["O", 0.2236, 0.5171, 0.0346], ["Ge", 0.1923, 0.7738, 0.5232], ["Ge", 0.7287, 0.0476, 0.4096], ["O", 0.1347, 0.2755, 0.4257], ["Ge", 0.1777, 0.4563, 0.1509], ["O", 0.4878, 0.382, 0.7407], ["Ge", 0.9661, 0.5304, 0.0475], ["O", 0.0754, 0.3262, 0.7667], ["O", 0.3803, 0.0467, 0.9487], ["O", 0.6691, 0.3887, 0.8596], ["O", 0.9471, 0.6431, 0.7132], ["Ge", 0.8715, 0.4943, 0.4335], ["O", 0.7654, 0.4022, 0.4485], ["O", 0.0741, 0.7204, 0.2266], ["Ge", 0.6002, 0.5292, 0.5671], ["O", 0.5243, 0.4176, 0.5309], ["O", 0.2052, 0.9041, 0.958], ["O", 0.744, 0.1299, 0.3002], ["O", 0.8787, 0.5301, 0.3009], ["Ta", 0.6913, 0.7474, 0.1792], ["O", 0.9887, 0.6697, 0.0264], ["O", 0.0471, 0.1184, 0.2001], ["O", 0.8465, 0.7353, 0.1804], ["Ge", 0.4978, 0.3008, 0.4604], ["O", 0.5089, 0.1938, 0.5497], ["O", 0.2088, 0.8974, 0.5906], ["Ge", 0.9652, 0.3583, 0.8443], ["O", 0.7537, 0.8129, 0.8822], ["O", 0.1689, 0.9329, 0.25], ["O", 0.3757, 0.5949, 0.8896], ["O", 0.309, 0.7177, 0.5817], ["Ta", 0.481, 0.0395, 0.8477], ["O", 0.2347, 0.715, 0.3905], ["O", 0.2401, 0.9833, 0.776], ["Ge", 0.2558, 0.5265, 0.9025], ["O", 0.8724, 0.4137, 0.7574], ["O", 0.2844, 0.4002, 0.8503], ["O", 0.279, 0.111, 0.5112], ["O", 0.3641, 0.305, 0.4197]]}, "run_times": ["r²SCAN and HSE06 on the channel's crystal in our DFT code (8 atoms): 8 s on 16 vCPUs (Intel Xeon).", "melt, quench and vibrations of the glass with PET-MAD, 6 runs (124 atoms): 3,157 to 3,277 s each on 4 vCPUs (AMD EPYC).", "r²SCAN relaxation of the glass in our DFT code, 6 runs (124 atoms): 224 to 612 s each on 16 vCPUs (AMD EPYC).", "levels of the glass in our DFT code, once with HSE06 and twice with dielectric-dependent PBE0, 6 runs (124 atoms): 519 to 824 s each on 16 vCPUs (AMD EPYC).", "melt and quench of the insulator on the channel with PET-MAD, 10 runs (273 atoms): 649 to 1,565 s each on 16 vCPUs (AMD EPYC, Intel Xeon).", "r²SCAN relaxation of the stack in our DFT code, 10 runs (369 atoms): 189 to 391 s each on 16 vCPUs (AMD EPYC, Intel Xeon)."]}